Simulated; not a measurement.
{"material": "amorphous B₁O₁.₀₉N₀.₂₇ on GaN", "family": "amorphous insulators on GaN and silicon carbide", "design": {"channel": "GaN", "host": "B", "guest": null, "share": 0.2, "nitrogen": 0.2}, "what": "one cell of amorphous B₁O₁.₀₉N₀.₂₇", "formula": "B58N16O63", "method": "Quenched from the melt with the learned potential PET-MAD, which also gave the vibrations, and relaxed with its cell in r²SCAN (our DFT code). The gap with vibrations is from one snapshot, so its difference from the gap at rest is noisy. A gap is at Γ. It passes over one filled level for every 20 anions, and up to as many empty ones that are spread over fewer than ten atoms. The optical permittivity is from r²SCAN in VASP.", "check_against_measurements": {"summary": "Barriers for holes were compared with 18 photoemission values from three groups, mostly of simple oxides on GaN. A change of insulator within one group's values was 0.63 eV off, against 1.03 eV for predicting no change, but among the metal oxides alone it was hardly better than predicting no change. Barriers for electrons failed the same check (1.6 eV off, no better than no change), and oxynitrides, the interface's own dipole and the other properties are unchecked.", "properties": {"barrier for holes": {"bar": "missed, with an error in a change of 0.63 eV, where 0.5 was allowed and predicting no change gives 1.03", "least_change_taken_as_resolved": "0.65 eV"}}, "failed": {"barrier for electrons": "an error in a change of 1.63 eV, against a bar of 0.50 and 1.60 for predicting no change"}}, "known_limit": "Against 12 measured cases on GaN and SiC, ten of this method's conduction edges were within about 0.8 eV, as often high as low. MgO's was about 3 eV too low, and that of an oxide of Al and Ti 1.5 eV too high. So a change in the barrier for electrons between insulators was no better than predicting none.", "caveats": ["By our own rule, a cell is partly crystallised if its cations' strongest Bragg peak is over half a perfect crystal's. Glassy ones have 0.15 to 0.4 of it, and some lie between.", "The hybrid's gaps of these glasses can miss those of real films by about 2 eV either way. Silica's is 9.9 eV against a measured 8.9 (Afanas'ev and Stesmans, 2000), and MgO's barriers on GaN are 2.3 eV for holes and 0.1 for electrons, against a measured 1.2 and 2.8 (Supardan and colleagues, 2019)."], "quench_ps": 14.4, "partly_crystallised": false, "density_g_cm3": 1.802, "optical_permittivity_zz": 2.395, "gap_ev": {"r2scan": 5.155, "hse06": 6.079, "dielectric_dependent_pbe0": 8.315, "dielectric_dependent_pbe0_with_vibrations": 7.584}, "cations": {"B": {"anions_around": 2.983, "median_bond_angstrom": 1.382}}, "largest_force_left_ev_angstrom": 0.023, "structure_from_learned_potential": {"lattice_angstrom": [[12.098, 0.0, 0.0], [0.0, 12.098, 0.0], [0.0, 0.0, 12.098]], "sites_fractional": [["O", 0.8726, 0.62, 0.8831], ["B", 0.2792, 0.6857, 0.9959], ["O", 0.6035, 0.9938, 0.6461], ["O", 0.7677, 0.9337, 0.7316], ["B", 0.1062, 0.8898, 0.7654], ["O", 0.0332, 0.1545, 0.6887], ["B", 0.7821, 0.8255, 0.7733], ["B", 0.9254, 0.6118, 0.3577], ["B", 0.6024, 0.4633, 0.2412], ["O", 0.7706, 0.3877, 0.8417], ["B", 0.7269, 0.54, 0.2966], ["N", 0.7893, 0.8052, 0.892], ["N", 0.5143, 0.6413, 0.8469], ["O", 0.1202, 0.4947, 0.0403], ["B", 0.0776, 0.2558, 0.4353], ["O", 0.1151, 0.7372, 0.361], ["B", 0.2543, 0.6495, 0.1875], ["B", 0.8196, 0.2848, 0.8397], ["B", 0.3389, 0.5057, 0.3259], ["O", 0.3986, 0.8005, 0.6652], ["B", 0.6177, 0.8274, 0.0653], ["O", 0.1178, 0.0537, 0.5489], ["B", 0.8032, 0.6926, 0.9367], ["O", 0.6082, 0.2919, 0.9319], ["B", 0.4666, 0.8334, 0.584], ["O", 0.6512, 0.3602, 0.6356], ["O", 0.5542, 0.5365, 0.6708], ["O", 0.507, 0.9103, 0.2902], ["B", 0.8573, 0.1695, 0.1578], ["O", 0.0925, 0.8564, 0.8752], ["N", 0.7723, 0.0236, 0.5412], ["N", 0.2916, 0.5838, 0.2743], ["B", 0.7359, 0.3283, 0.5649], ["O", 0.5352, 0.7697, 0.5291], ["O", 0.9868, 0.6228, 0.4544], ["B", 0.5283, 0.0926, 0.0469], ["O", 0.7911, 0.5666, 0.5753], ["B", 0.3147, 0.3728, 0.8427], ["B", 0.3312, 0.9754, 0.5255], ["O", 0.5546, 0.8108, 0.9665], ["B", 0.0169, 0.2063, 0.0576], ["B", 0.2107, 0.1566, 0.0837], ["O", 0.7808, 0.3969, 0.4881], ["B", 0.3566, 0.1625, 0.2282], ["B", 0.0853, 0.68, 0.4524], ["B", 0.1237, 0.615, 0.6299], ["O", 0.9012, 0.2463, 0.2321], ["O", 0.5741, 0.7802, 0.1568], ["O", 0.3246, 0.393, 0.7331], ["O", 0.602, 0.7511, 0.3463], ["N", 0.5682, 0.432, 0.8187], ["B", 0.4816, 0.0006, 0.2253], ["O", 0.4477, 0.9532, 0.5443], ["O", 0.9716, 0.6467, 0.26], ["O", 0.0448, 0.9572, 0.7032], ["B", 0.0765, 0.6927, 0.2631], ["O", 0.9614, 0.1078, 0.8662], ["B", 0.9686, 0.1771, 0.7815], ["B", 0.0305, 0.4231, 0.0358], ["B", 0.7197, 0.9832, 0.6452], ["B", 0.3724, 0.228, 0.9814], ["B", 0.6157, 0.7901, 0.4499], ["O", 0.829, 0.9959, 0.9536], ["B", 0.2916, 0.8412, 0.6615], ["O", 0.4243, 0.0819, 0.2743], ["O", 0.6743, 0.4816, 0.9885], ["O", 0.0469, 0.3161, 0.0559], ["O", 0.7509, 0.6569, 0.0326], ["O", 0.7789, 0.0958, 0.1982], ["O", 0.2275, 0.4053, 0.9039], ["O", 0.2893, 0.4445, 0.5494], ["O", 0.3014, 0.0732, 0.4836], ["B", 0.6759, 0.4147, 0.8987], ["B", 0.7461, 0.9474, 0.4533], ["O", 0.1564, 0.6717, 0.5395], ["N", 0.8182, 0.1552, 0.3892], ["N", 0.2166, 0.84, 0.7477], ["B", 0.6685, 0.189, 0.9357], ["O", 0.4107, 0.289, 0.5319], ["B", 0.5334, 0.0382, 0.5712], ["O", 0.7122, 0.8836, 0.0617], ["O", 0.2713, 0.787, 0.946], ["O", 0.2641, 0.8965, 0.5634], ["N", 0.9058, 0.1627, 0.053], ["N", 0.1652, 0.5172, 0.6855], ["O", 0.5212, 0.0053, 0.1188], ["O", 0.2639, 0.1218, 0.1757], ["N", 0.8192, 0.5599, 0.3695], ["O", 0.7429, 0.9739, 0.3444], ["O", 0.322, 0.676, 0.0989], ["B", 0.2585, 0.4491, 0.6578], ["O", 0.7057, 0.8458, 0.4855], ["B", 0.7899, 0.656, 0.6345], ["N", 0.7761, 0.1899, 0.8964], ["B", 0.7784, 0.9015, 0.9689], ["B", 0.0674, 0.5441, 0.7524], ["B", 0.5354, 0.5505, 0.785], ["O", 0.3716, 0.2705, 0.2425], ["O", 0.6187, 0.0987, 0.981], ["O", 0.2509, 0.595, 0.9346], ["B", 0.064, 0.0554, 0.6493], ["O", 0.4467, 0.1691, 0.0418], ["O", 0.9137, 0.2768, 0.7776], ["O", 0.9306, 0.4719, 0.0066], ["O", 0.6337, 0.4946, 0.3486], ["O", 0.5234, 0.2614, 0.3727], ["B", 0.8972, 0.2351, 0.3447], ["B", 0.5629, 0.8157, 0.2617], ["O", 0.1782, 0.2193, 0.4576], ["B", 0.7899, 0.1367, 0.5038], ["O", 0.0342, 0.641, 0.6977], ["B", 0.4557, 0.3337, 0.3008], ["O", 0.1017, 0.1334, 0.0738], ["B", 0.4866, 0.2302, 0.4714], ["B", 0.7954, 0.5078, 0.4776], ["B", 0.2006, 0.4974, 0.9628], ["N", 0.4046, 0.3098, 0.8974], ["N", 0.7814, 0.7385, 0.6968], ["N", 0.9805, 0.2856, 0.4108], ["B", 0.1959, 0.1148, 0.4986], ["B", 0.935, 0.5312, 0.91], ["O", 0.0177, 0.4956, 0.8377], ["N", 0.3894, 0.418, 0.3775], ["B", 0.3639, 0.3841, 0.4878], ["N", 0.6914, 0.5272, 0.1817], ["B", 0.8675, 0.1071, 0.944], ["B", 0.2017, 0.8191, 0.8659], ["B", 0.5345, 0.7253, 0.9076], ["O", 0.5228, 0.3922, 0.2171], ["B", 0.7784, 0.0764, 0.3086], ["B", 0.5153, 0.339, 0.8806], ["O", 0.532, 0.1356, 0.5241], ["B", 0.7118, 0.5538, 0.0676], ["B", 0.5962, 0.4334, 0.6946], ["O", 0.1463, 0.6895, 0.1767], ["O", 0.2635, 0.209, 0.9969], ["O", 0.7667, 0.2211, 0.5761]]}, "structure_after_r2scan": {"lattice_angstrom": [[12.71, -0.371, 0.027], [-0.371, 11.102, 0.229], [0.027, 0.229, 12.154]], "sites_fractional": [["O", 0.925, 0.637, 0.8904], ["B", 0.2822, 0.7085, 0.9858], ["O", 0.5803, 0.9809, 0.6489], ["O", 0.7231, 0.9162, 0.7512], ["B", 0.0925, 0.9132, 0.7618], ["O", 0.0339, 0.2125, 0.7232], ["B", 0.7841, 0.8179, 0.7817], ["B", 0.9276, 0.6045, 0.3389], ["B", 0.605, 0.452, 0.24], ["O", 0.7671, 0.4224, 0.8683], ["B", 0.7345, 0.5179, 0.2953], ["N", 0.7954, 0.7916, 0.8987], ["N", 0.5272, 0.6695, 0.7916], ["O", 0.1638, 0.4863, 0.0408], ["B", 0.0808, 0.2674, 0.4488], ["O", 0.1067, 0.7557, 0.3353], ["B", 0.2408, 0.6646, 0.1749], ["B", 0.8144, 0.3145, 0.8711], ["B", 0.3283, 0.5155, 0.3117], ["O", 0.349, 0.7903, 0.6531], ["B", 0.5916, 0.7973, 0.0684], ["O", 0.1811, 0.1384, 0.6367], ["B", 0.8407, 0.6831, 0.943], ["O", 0.6047, 0.3008, 0.9386], ["B", 0.4231, 0.8237, 0.577], ["O", 0.6787, 0.3396, 0.661], ["O", 0.5914, 0.5344, 0.6458], ["O", 0.4708, 0.8827, 0.2953], ["B", 0.875, 0.1489, 0.1727], ["O", 0.0842, 0.8828, 0.8739], ["N", 0.747, 0.9849, 0.5501], ["N", 0.2729, 0.5946, 0.265], ["B", 0.7496, 0.3075, 0.5814], ["O", 0.4808, 0.7521, 0.5234], ["O", 0.995, 0.6074, 0.4289], ["B", 0.5204, 0.0839, 0.0531], ["O", 0.8201, 0.5722, 0.5654], ["B", 0.3351, 0.38, 0.8305], ["B", 0.3219, 0.0021, 0.5292], ["O", 0.5301, 0.785, 0.9705], ["B", 0.0252, 0.1896, 0.0575], ["B", 0.2046, 0.1378, 0.0484], ["O", 0.785, 0.3822, 0.497], ["B", 0.331, 0.1544, 0.211], ["B", 0.085, 0.6824, 0.4251], ["B", 0.1301, 0.6082, 0.6011], ["O", 0.9241, 0.2215, 0.2505], ["O", 0.5426, 0.7547, 0.1619], ["O", 0.3518, 0.4228, 0.7256], ["O", 0.5601, 0.7138, 0.3517], ["N", 0.5784, 0.4433, 0.81], ["B", 0.4523, 0.9826, 0.229], ["O", 0.4266, 0.9591, 0.545], ["O", 0.967, 0.6506, 0.2397], ["O", 0.0456, 0.0005, 0.7044], ["B", 0.0687, 0.7031, 0.2403], ["O", 0.9303, 0.1108, 0.8672], ["B", 0.954, 0.2081, 0.8029], ["B", 0.0694, 0.4167, 0.045], ["B", 0.6888, 0.9596, 0.6545], ["B", 0.3738, 0.208, 0.9603], ["B", 0.5685, 0.754, 0.4553], ["O", 0.8016, 0.993, 0.9776], ["B", 0.2557, 0.8474, 0.6498], ["O", 0.3791, 0.0562, 0.2601], ["O", 0.6501, 0.5172, 0.9887], ["O", 0.0694, 0.3026, 0.0842], ["O", 0.806, 0.6284, 0.0412], ["O", 0.7952, 0.0658, 0.2112], ["O", 0.2504, 0.4017, 0.892], ["O", 0.3246, 0.4886, 0.5426], ["O", 0.3106, 0.1183, 0.5006], ["B", 0.6677, 0.4414, 0.9055], ["B", 0.7162, 0.9049, 0.4651], ["O", 0.1552, 0.6763, 0.5096], ["N", 0.8226, 0.1254, 0.4026], ["N", 0.183, 0.8423, 0.7362], ["B", 0.665, 0.1946, 0.9532], ["O", 0.4401, 0.3271, 0.5336], ["B", 0.5214, 0.0389, 0.5752], ["O", 0.6906, 0.8413, 0.0615], ["O", 0.2539, 0.813, 0.9337], ["O", 0.2417, 0.923, 0.5567], ["N", 0.9147, 0.1531, 0.0638], ["N", 0.1921, 0.5338, 0.6731], ["O", 0.5167, 0.0007, 0.138], ["O", 0.2417, 0.1236, 0.1516], ["N", 0.8247, 0.5486, 0.3619], ["O", 0.7283, 0.9354, 0.3558], ["O", 0.3108, 0.7059, 0.0925], ["B", 0.2898, 0.4823, 0.6498], ["O", 0.6601, 0.7991, 0.4984], ["B", 0.8215, 0.6606, 0.6319], ["N", 0.7717, 0.2069, 0.9284], ["B", 0.7628, 0.8813, 0.9779], ["B", 0.0977, 0.5485, 0.7412], ["B", 0.5545, 0.5636, 0.7508], ["O", 0.3585, 0.2698, 0.2285], ["O", 0.6099, 0.093, 0.9914], ["O", 0.283, 0.6067, 0.9255], ["B", 0.0837, 0.1181, 0.6892], ["O", 0.4358, 0.1492, 0.0324], ["O", 0.906, 0.3155, 0.8109], ["O", 0.9806, 0.4702, 0.0067], ["O", 0.6443, 0.463, 0.3479], ["O", 0.495, 0.2491, 0.3633], ["B", 0.9081, 0.2094, 0.362], ["B", 0.5255, 0.7852, 0.2666], ["O", 0.182, 0.2585, 0.4687], ["B", 0.7877, 0.1042, 0.5152], ["O", 0.0374, 0.6085, 0.6628], ["B", 0.4404, 0.3339, 0.2904], ["O", 0.0998, 0.1128, 0.0281], ["B", 0.4863, 0.2436, 0.4717], ["B", 0.8089, 0.5016, 0.4761], ["B", 0.2303, 0.4982, 0.9532], ["N", 0.4147, 0.3042, 0.8823], ["N", 0.8164, 0.7432, 0.6997], ["N", 0.9825, 0.2663, 0.4331], ["B", 0.222, 0.1718, 0.5381], ["B", 0.9876, 0.5462, 0.9157], ["O", 0.0732, 0.5272, 0.847], ["N", 0.3861, 0.4289, 0.3637], ["B", 0.3853, 0.4169, 0.481], ["N", 0.6974, 0.5154, 0.182], ["B", 0.8547, 0.1087, 0.96], ["B", 0.1814, 0.834, 0.857], ["B", 0.532, 0.7235, 0.8835], ["O", 0.515, 0.3961, 0.2106], ["B", 0.7812, 0.0433, 0.321], ["B", 0.5219, 0.3418, 0.8746], ["O", 0.5322, 0.1497, 0.5339], ["B", 0.7212, 0.5539, 0.0711], ["B", 0.6223, 0.4281, 0.6933], ["O", 0.137, 0.6964, 0.1564], ["O", 0.2694, 0.1742, 0.9592], ["O", 0.778, 0.1919, 0.5918]]}, "run_times": ["r²SCAN and HSE06 on the channel's crystal in our DFT code (4 atoms): 11 s on 16 vCPUs (Intel Xeon).", "melt, quench and vibrations of the glass with PET-MAD, 6 runs (137 atoms): 1,628 to 3,449 s each on 4 vCPUs (AMD EPYC, Intel Xeon).", "r²SCAN relaxation of the glass in our DFT code, 6 runs (137 atoms): 357 to 791 s each on 16 vCPUs (AMD EPYC, Intel Xeon).", "levels of the glass in our DFT code, once with HSE06 and twice with dielectric-dependent PBE0, 6 runs (137 atoms): 206 to 301 s each on 16 vCPUs (AMD EPYC).", "melt and quench of the insulator on the channel with PET-MAD, 10 runs (318 atoms): 726 to 1,515 s each on 16 vCPUs (AMD EPYC, Intel Xeon).", "r²SCAN relaxation of the stack in our DFT code, 10 runs (408 atoms): 439 to 1,673 s each on 16 vCPUs (AMD EPYC, Intel Xeon)."]}